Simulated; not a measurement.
{"formula": "Ba6Mo3O14", "space_group": "P3", "property": "spontaneous polarisation and its reversal", "method": {"name": "r²SCAN+U (U = 2.7 eV on Mo), with a search for a non-polar structure from which the Berry phase could be followed, at 0 K", "program": "The DFT code, with our own scripts for that search", "known_error": "The error of these figures isn't known, since our tests against measurement counted no such run."}, "notes": ["The remaining notes are on the crystal's structure and ground state.", "The gap in r²SCAN+U may be too narrow, but a U on Mo or W can also open a gap in a crystal that is really a metal.", "r²SCAN+U can choose the wrong magnetic order, or give one to a crystal that really has none."], "caution": "The crystal's structure or ground state is in some doubt; see the notes after the results.", "values": {"spontaneous_polarisation_μC_per_cm2": null, "switching_barrier_upper_bound_meV_per_atom": null, "polar_well_depth_upper_bound_meV_per_atom": null, "ideal_switching_field_upper_bound_MV_per_cm": null}, "structure": {"cell": {"a": 9.785, "c": 5.069}, "sites": [["Ba", "3d", 0.0044, 0.4311, 0], ["Ba", "3d", 0.3286, 0.2318, 0.5406], ["Mo", "1a", 0, 0, 0.0935], ["Mo", "1b", "1/3", "2/3", 0.5609], ["Mo", "1c", "2/3", "1/3", 0.2672], ["O", "1a", 0, 0, 0.7437], ["O", "1b", "1/3", "2/3", 0.2118], ["O", "3d", 0.0596, 0.1917, 0.213], ["O", "3d", 0.2009, 0.7246, 0.685], ["O", "3d", 0.4618, 0.2742, 0.0511], ["O", "3d", 0.523, 0.1281, 0.4827]], "relaxed_in": "r²SCAN+U (U = 2.7 eV on Mo)", "starting_structure": "a calculated one from the Alexandria database"}, "ground_state": {"method": "r²SCAN+U", "program": "dft", "energy_above_hull_meV_per_atom": 94, "magnetic_order": "antiferromagnetic", "kind_of_order_is_decided_in_this_method": false}, "notes_on_the_results": {"notes": ["No polarisation or barrier is given. The reference is a non-polar structure halfway to the reversed crystal, but a point on the way to it came out with no gap, or one under 0.15 eV, which in a magnet may be a failing of the calculation. Routes that move the atoms far, as a large turn of a group does, or that shear the cell much, as sliding layers do, aren't tried.", "Relaxed with its symmetry held, the reference has space group P-3, and came out 11.3 meV per atom above the crystal.", "With its own axes and origin, it has a = 9.931 Å and c = 4.985 Å, with Ba at 6g (0.1021, 0.3362, 0.2834), Mo at 1a (0, 0, 0), Mo at 2d (1/3, 2/3, 0.7424), O at 2d (1/3, 2/3, 0.098), O at 6g (0.0602, 0.2031, 0.7827) and O at 6g (0.1474, 0.6191, 0.6225).", "The calculations for this reference didn't settle, so no depth is given for the polar well.", "With a U this crystal's electrons have several states, which weren't searched again in the reference. That could therefore lie lower, so its energy, the well's depth and the field aren't given as values.", "The remaining notes are on the crystal's structure and ground state.", "Started from a learned potential's guess instead, DFT relaxes the crystal into another form, with space group P1 and 18.38 Å³ per atom, which is 5 meV per atom lower."]}, "run_times": {"this_property": ["The learned potential PET-OMat, screening of polarisation-switching paths (46 atoms, 2 paths): 19 s on 4 vCPUs (Intel Xeon).", "r²SCAN+U relaxation, 3 runs (46 atoms, spin-polarised): from 3.4 min (3×3×3 k-mesh, 2 steps) to 64 min (3×3×3 k-mesh, 35 steps) on 16 vCPUs, summing to 92 min.", "r²SCAN+U single point, 2 runs (46 atoms, 4×4×4 k-mesh, spin-polarised): 1.9 to 4.2 min each on 16 vCPUs.", "r²SCAN+U single point with band energies, 2 runs (46 atoms, 4×4×4 k-mesh, spin-polarised): 3.1 min (bands at 37 k-points) and 3.3 min (bands at 41 k-points) on 16 vCPUs (AMD EPYC).", "r²SCAN+U single point with Berry-phase polarisation, 14 runs (46 atoms, 3×3×3 k-mesh, spin-polarised): 2.9 to 5.7 min each on 16 vCPUs, summing to 49 min.", "Together these used 41 vCPU-hours."]}}